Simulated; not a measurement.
{"formula": "SnSe", "space_group": "Cmcm", "property": "band gap", "method": {"name": "HSE06, without phonons or spin–orbit coupling, but for the values that name the coupling", "program": "dft"}, "notes": ["HSE06's band edges were sought on its k-mesh, at points where the ground state's bands lie at or near their edges, and where its own levels pointed to a narrower gap. So a place that symmetry doesn't fix is usually taken from those bands, and is only rough.", "The change that spin–orbit coupling makes to the gap is from HSE06 made self-consistent with it.", "Coordinates of k are in the reciprocal axes of the conventional cell.", "The remaining notes are on the crystal's structure and ground state.", "A real form can lie above another if it is made at high pressure or temperature. DFT can also misrank two forms, as r²SCAN puts rutile above anatase, and hcp Co above bcc."], "caution": "The crystal's structure or ground state is in some doubt; see the notes after the results.", "values": {"band_gap_eV": 0.48, "gap_type": "indirect", "valence_top_at": "near k = (0, 1, 0.33)", "conduction_bottom_at": "zone-boundary point k = (0, 1, 0)", "least_direct_gap_eV": 0.72, "least_direct_gap_at": "near k = (0, 1, 0.34)", "band_gap_with_spin_orbit_eV": 0.45, "least_direct_gap_with_spin_orbit_eV": 0.67}, "measured": ["Measured on SnSe (orthorhombic layered (GeS type), Pnma): band gap 0.8 eV (single crystal, 300 K, optical reflectance).", "Measured on SnSe (orthorhombic GeS type, Pnma): band gap 0.9 eV.", "Measured on SnSe (Pnma): band gap 0.9 eV (indirect).", "Measured on SnSe (Pnma): smallest direct gap 1.3 eV.", "Measured on SnSe (orthorhombic layered Pmcn, Pnma): smallest direct gap 1.05 eV (300 K, polarised white-light reflection/transmission).", "Measured on SnSe (orthorhombic (GeS-type, Pnma)): smallest direct gap 1.07 eV (single crystal, 20 K, photoreflectance)."], "structure": {"cell": {"a": 4.249, "b": 11.787, "c": 4.224}, "sites": [["Sn", "4c", 0, 0.1252, 0.25], ["Se", "4c", 0, 0.3547, 0.25]], "relaxed_in": "r²SCAN+rVV10", "starting_structure": "a measured one from the Crystallography Open Database"}, "ground_state": {"method": "r²SCAN+rVV10", "program": "dft", "energy_above_hull_meV_per_atom": 20, "band_gap_eV": 0.29, "band_gap_with_spin_orbit_eV": 0.26, "magnetic_order": "none"}, "notes_on_the_results": {"notes": ["The remaining notes are on the crystal's structure and ground state.", "The crystal lies 20 meV per atom above another structure of this formula, one from the Materials Project in space group Pnma."], "on_the_method": {"known_error": "In our tests on 27 semiconductors to which it gave under 1 eV, HSE06 missed the measured gap by 0.2 eV on average."}}, "run_times": {"this_property": ["HSE06 single point with band energies, 3 runs (4 atoms, 189 k-points): from 43 s (bands at 9 k-points) to 87 s (bands at 8 k-points) on 16 vCPUs (AMD EPYC), summing to 3.1 min.", "HSE06 single point (4 atoms, 36 k-points): 7 s on 16 vCPUs (Intel Xeon).", "HSE06+SOC single point (4 atoms, 36 k-points): 19 s on 16 vCPUs (AMD EPYC).", "Together these used 56 vCPU-minutes."]}}